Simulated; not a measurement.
{"formula": "C3H16As2N2O8", "space_group": "C2/c", "property": "electric field gradients and quadrupole couplings", "method": {"name": "r²SCAN+rVV10", "program": "dft", "known_error": "In our tests on 74 crystals, 83 quadrupole couplings of various elements lay typically 10% from the measured ones, and within 25% four times in five, though small ones can be far off."}, "notes": ["The gradients are for atoms at rest. Vzz is the tensor's principal value of largest size. A coupling is the size of eQVzz/h, for the isotope's tabulated quadrupole moment Q (Stone, IAEA, INDC(NDS)-0833, 2021). A site's number counts its element's sites in the structure's order.", "Our tests had no ²H, and no ¹⁴N in a molecule. Where water or a CH₃, NH₃ or NH₄ group turns, a measured coupling is an average, and can be far smaller.", "The remaining notes are on the crystal's structure and ground state.", "In a crystal of molecules, the gap in r²SCAN+rVV10 was typically 35 to 45% narrower than by G₀W₀ in our tests."], "caution": "Some of these results are doubtful; see the notes after them.", "structure": {"cell": {"a": 18.906, "b": 4.582, "c": 14.914, "beta": 127.45}, "sites": [["C", "4e", 0, 0.1321, 0.25], ["C", "8f", 0.0817, 0.3196, 0.2963], ["H", "8f", -0.0079, 0.2356, 0.9405], ["H", "8f", 0.0118, -0.0088, 0.3171], ["H", "8f", 0.0729, 0.4553, 0.2301], ["H", "8f", 0.0952, 0.4602, 0.3642], ["H", "8f", 0.154, 0.0093, 0.2808], ["H", "8f", 0.1755, 0.0128, 0.4104], ["H", "8f", 0.1584, 0.3854, 0.6575], ["H", "8f", 0.217, 0.2736, 0.3758], ["As", "8f", 0.1405, 0.1577, 0.082], ["O", "8f", 0.0492, 0.3339, 0.9661], ["O", "8f", 0.105, 0.0947, 0.628], ["O", "8f", 0.1946, 0.4281, 0.1829], ["O", "8f", 0.2053, 0.0408, 0.0501], ["N", "8f", 0.162, 0.1364, 0.3434]], "relaxed_in": "r²SCAN+rVV10", "starting_structure": "a measured one from the Crystallography Open Database"}, "values": {"sites": {"C1": {"Vzz_1e21_V_per_m2": -0.89, "asymmetry": 0.57}, "C2": {"Vzz_1e21_V_per_m2": 3.5, "asymmetry": 0.3}, "H1": {"Vzz_1e21_V_per_m2": 2.6, "asymmetry": 0.17, "isotope": "2H", "quadrupole_coupling_size_MHz": 0.179, "highest_NQR_line_MHz": 0.142}, "H2": {"Vzz_1e21_V_per_m2": 2.64, "asymmetry": 0.04, "isotope": "2H", "quadrupole_coupling_size_MHz": 0.183, "highest_NQR_line_MHz": 0.139}, "H3": {"Vzz_1e21_V_per_m2": 2.7, "asymmetry": 0.06, "isotope": "2H", "quadrupole_coupling_size_MHz": 0.187, "highest_NQR_line_MHz": 0.143}, "H4": {"Vzz_1e21_V_per_m2": 2.64, "asymmetry": 0.06, "isotope": "2H", "quadrupole_coupling_size_MHz": 0.182, "highest_NQR_line_MHz": 0.14}, "H5": {"Vzz_1e21_V_per_m2": 2.82, "asymmetry": 0.01, "isotope": "2H", "quadrupole_coupling_size_MHz": 0.195, "highest_NQR_line_MHz": 0.147}, "H6": {"Vzz_1e21_V_per_m2": 2.57, "asymmetry": 0.04, "isotope": "2H", "quadrupole_coupling_size_MHz": 0.178, "highest_NQR_line_MHz": 0.135}, "H7": {"Vzz_1e21_V_per_m2": 2.36, "asymmetry": 0.11, "isotope": "2H", "quadrupole_coupling_size_MHz": 0.163, "highest_NQR_line_MHz": 0.127}, "H8": {"Vzz_1e21_V_per_m2": 2.24, "asymmetry": 0.03, "isotope": "2H", "quadrupole_coupling_size_MHz": 0.155, "highest_NQR_line_MHz": 0.117}, "As": {"Vzz_1e21_V_per_m2": -9.4, "asymmetry": 0.82, "Vzz_axis": "at 13° to its shortest bond (to O)", "isotope": "75As", "quadrupole_coupling_size_MHz": 70.7, "highest_NQR_line_MHz": 39.1}, "O1": {"Vzz_1e21_V_per_m2": -12.5, "asymmetry": 0.99, "isotope": "17O", "quadrupole_coupling_size_MHz": 7.71, "highest_NQR_line_MHz": 2.04}, "O2": {"Vzz_1e21_V_per_m2": 12.9, "asymmetry": 0.11, "isotope": "17O", "quadrupole_coupling_size_MHz": 8.01, "highest_NQR_line_MHz": 2.4}, "O3": {"Vzz_1e21_V_per_m2": 12.5, "asymmetry": 0.88, "isotope": "17O", "quadrupole_coupling_size_MHz": 7.77, "highest_NQR_line_MHz": 2.09}, "O4": {"Vzz_1e21_V_per_m2": 13.6, "asymmetry": 0.12, "isotope": "17O", "quadrupole_coupling_size_MHz": 8.44, "highest_NQR_line_MHz": 2.52}, "N": {"Vzz_1e21_V_per_m2": 2.6, "asymmetry": 0.42, "isotope": "14N", "quadrupole_coupling_size_MHz": 1.29, "highest_NQR_line_MHz": 1.1}}}, "ground_state": {"method": "r²SCAN+rVV10", "program": "dft", "energy_above_hull_meV_per_atom": 102, "magnetic_order": "none"}, "notes_on_the_results": {"notes": ["By Löwdin's projections, As's p orbital along the axis of Vzz holds 0.66 electrons, and the two across it 0.66 each on average. These counts move charge from anions to cations, so they compare only between sites with like neighbours, and to about 0.03 electron. In our tests an imbalance of under 0.2 electron followed the gradient poorly.", "Where the asymmetry is near 1, Vzz's sign and axis say little."]}, "run_times": {"this_property": ["r²SCAN+rVV10 single point with electric field gradients (62 atoms, 80 k-points): 29 s on 16 vCPUs (AMD EPYC).", "r²SCAN+rVV10 single point (62 atoms, 80 k-points): 28 s on 16 vCPUs (AMD EPYC).", "Together these used 15 vCPU-minutes."]}}